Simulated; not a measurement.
{"formula": "GdV2O4", "space_group": "C2", "property": "orbital make-up of the electronic states", "method": {"name": "r²SCAN+U (U = 1 eV on V), with Löwdin's projections of the states", "program": "our DFT code", "known_error": "In our tests on eleven compounds of Cr to Ni, VASP's U, which acts on other orbitals than our DFT code's, gave the d states 1 to 9 points more of the valence edge, in one made the lowest empty state another band's, and moved the d states' centre up by up to 0.4 eV and the anion's p down by up to 0.6 in the five where those were compared, while another choice of orbitals often changes a share by 10 to 60% of itself."}, "notes": ["Our DFT code projects the states on free atoms' orbitals, made orthogonal by Löwdin's method, and our own script averages over energy, so counts and shares are approximate.", "A shell's centre is the mean energy of the middle 80% of its filled states, over all its element's atoms, and its marks are the means around their 10% and 90% points. Its count includes its share of the bonds, so a formally empty shell has one too.", "What a shell has below the lowest energy that is counted, as in the 2s bands of N, O and F, is left out, so its count can be short.", "r²SCAN puts Gd's filled 4f states about 3 eV too high, and its empty ones too low.", "Energies are from the valence-band top, and states are counted down to −12 eV. A shell may have gaps between its marks, so its centre is a mean and needn't be a level. Weight in a distant band can pull a mark far out, and the centre too.", "The U lowers the filled states of the shell that it acts on and raises the empty ones, so these figures depend on its size.", "The shares of the highest filled and the lowest empty state are means over any states that are degenerate with them. Those within 0.3 eV can differ, since a flatter band nearby can outweigh that state.", "The rest of the states lies in shells that aren't named, such as most elements' outer s, or in no orbital, as between the atoms. Most metals' empty p shells aren't projected on, so their neighbours' counts and shares take in part of that weight.", "The d shell of Gd is wide enough to take in part of the neighbours' states, so its weight in the filled states can be too high.", "These states are calculated without spin–orbit coupling, which would split Gd 4f.", "The remaining notes are on the crystal's structure and ground state.", "In our tests on oxides, the gap in r²SCAN with a U missed measured ones by 0.5 eV on average, and was about as often too wide as too narrow.", "r²SCAN+U can choose the wrong magnetic order, or give one to a crystal that really has none.", "With a U, an order of the d orbitals can distort a crystal far more than it really does."], "caution": "The crystal's structure or ground state is in some doubt; see the notes after the results.", "structure": {"cell": {"a": 9.51, "b": 6.943, "c": 6.81, "beta": 134.21}, "sites": [["Gd", "2a", 0, 0, 0], ["Gd", "2b", 0, 0.2473, 0.5], ["V", "4c", 0.0063, 0.6254, 0.7544], ["V", "4c", 0.2478, 0.8696, 0.7538], ["O", "4c", 0.0019, 0.3365, 0.1851], ["O", "4c", 0.0021, 0.9128, 0.3186], ["O", "4c", 0.1827, 0.5818, 0.681], ["O", "4c", 0.1831, 0.6585, 0.1854]], "relaxed_in": "r²SCAN+U (U = 1 eV on V)", "starting_structure": "a calculated one from the Open Quantum Materials Database"}, "values": {"filled_shells": {"Gd 5d": {"electrons_per_atom": 1.2, "centre_eV": -5.07, "lower_mark_eV": -6.4, "upper_mark_eV": -2.9}, "Gd 4f": {"electrons_per_atom": 7.1, "centre_eV": -4.07, "lower_mark_eV": -4.7, "upper_mark_eV": -3.4}, "V 3d": {"electrons_per_atom": 3.3, "centre_eV": -1.9, "lower_mark_eV": -5.6, "upper_mark_eV": -0.2}, "O 2p": {"electrons_per_atom": 5.0, "centre_eV": -4.57, "lower_mark_eV": -6.1, "upper_mark_eV": -2.8}}, "shares_within_0.3_eV_of_the_valence_band_top_percent": {"V 3d": 81, "O 2p": 16, "Gd 5d": 1, "Gd 4f": 1, "the rest": 1}, "shares_within_0.3_eV_of_the_conduction_band_bottom_percent": {"V 3d": 86, "O 2p": 12, "Gd 5d": 1, "Gd 4f": 1, "the rest": 1}, "shares_of_the_highest_filled_state_percent": {"V 3d": 80, "O 2p": 17, "Gd 4f": 1, "the rest": 1}, "shares_of_the_lowest_empty_state_percent": {"V 3d": 86, "O 2p": 11, "Gd 5d": 1, "Gd 4f": 1, "the rest": 1}}, "ground_state": {"method": "r²SCAN+U", "program": "our DFT code", "energy_above_hull_meV_per_atom": 54, "magnetic_order": "antiferromagnetic"}, "notes_on_the_results": {"notes": ["The remaining notes are on the crystal's structure and ground state.", "The crystal's structure is within 0.1 Å of space group Fddd.", "The crystal's relaxation began in space group I4_1/amd with 14 atoms in the primitive cell, and didn't keep that symmetry.", "Against the structure on which the magnetic orders were first compared, the lowest one's relaxation strains the crystal by up to 3.4% and shifts atoms by up to 0.05 Å.", "The electrons with a U may settle in several states, and this is the lowest that a search found in this cell."]}, "run_times": {"this_property": ["Our DFT code, r²SCAN+U single point with density of states (28 atoms, 75 k-points, 600-point k-mesh for the density of states, spin-polarised): 11 min on 16 vCPUs (AMD EPYC)."]}}